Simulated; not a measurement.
{"formula": "Zr3V3C", "space_group": "Fd-3m", "property": "dilute substitutional solute", "of": {"solute": "Nb"}, "method": {"name": "r²SCAN supercell, relaxed in a fixed cell and corrected for its strain", "program": "dft", "known_error": "In pure non-magnetic metals, plain r²SCAN missed 22 measured heats of solution by 0.13 eV on average and up to 0.5, 32 changes of volume by 0.6 Å³ and up to 3.8, with transition metals' the worst, and 18 bindings with a vacancy by 0.07 eV and up to 0.2, and all three heats at saturation were 0.3 to 0.7 eV too high; no compound was checked; no magnet was checked in this functional."}, "notes": ["One atom of Nb took the place of one of V or Zr or C in an antiferromagnetic supercell of 56 atoms that repeats every 8.7 Å, and the atoms were relaxed in the fixed cell. Each of five unlike sites was calculated.", "An element's sites are numbered in the order in which the structure lists them.", "The remaining notes are on the crystal's structure and ground state.", "r²SCAN can give a metal moments that are too large, or that the real one lacks, and can choose the wrong order."], "caution": "Some of these results are doubtful; see the notes after them.", "structure": {"origin_choice": 2, "cell": {"a": 12.302}, "sites": [["Zr", "48f", 0.4359, 0.125, 0.125], ["V", "16c", 0, 0, 0], ["V", "32e", 0.2012, 0.2012, 0.2012], ["C", "16d", 0.5, 0.5, 0.5]], "relaxed_in": "r²SCAN", "starting_structure": "a calculated one from the Materials Project"}, "values": {"replaces": "V", "site": ["V", "16c", 0, 0, 0], "heat_of_solution_from_its_element_eV": -0.03, "chemical_potential_of_the_replaced_atom_for_that_heat_from_its_element_eV": 0.0, "heat_of_solution_at_saturation_eV": 0.16, "change_of_volume_Å3_per_solute_atom": 2.7}, "ground_state": {"method": "r²SCAN", "program": "dft", "energy_above_hull_meV_per_atom": 87, "magnetic_order": "antiferromagnetic"}, "notes_on_the_results": {"notes": ["Its heat of solution on V1 is −0.03 eV, counted from bcc Nb (space group Im-3m), so dissolving it gives off heat. By these energies the host lies above a mixture of other phases, and so can't grow in equilibrium. The conditions that those would set stand in for its growth, with a chemical potential, counted from the element at 0 K, of 0.00 eV for V. The heat would be 0.05 eV on Zr, 0.06 eV on V2, 0.10 eV on Zr and 2.34 eV on C. At saturation the heat on V1 is 0.16 eV, with chemical potentials, counted from the elements at 0 K, of −0.19 eV for Nb and 0.00 eV for V, in equilibrium with elemental V and solid NbV₂ (structure by analogy). That heat depends on how stable solid NbV₂ really is, for which only a predicted structure was used. The higher the heat at saturation, the less dissolves. The host lies 87 meV per atom above its competing phases of other formulas, and is taken as level with them for the chemical potentials, which is a convention: setting them by the host and some of those phases could move a heat by many times that much.", "With the Nb on V1, relaxing moves the nearest atoms: 6 V by 0.06 Å outwards. The Nb stays on the site, and as nearest neighbours has 6 V at 2.68 Å and 6 Zr at 3.17 Å. By the cell's stress and the host's bulk modulus, each atom of Nb would swell the crystal by 2.7 Å³, or 16% of a mean atom's volume. The Nb itself has next to no moment. The cell has a net moment of 1.19 μB.", "On Zr the Nb would change the volume by −5.5 Å³, has a moment of 0.16 μB, and has 2 C at 2.24 Å. On V2 it would change the volume by +4.4 Å³, has next to no moment, and has 6 V at 2.65 to 2.73 Å and 4 Zr at 3.04 to 3.15 Å. On Zr it would change the volume by −6.4 Å³, has next to no moment, and has 2 C at 2.23 Å.", "With the Nb on C, a check fails. It changes the moments of atoms over 5.1 Å away by up to 0.8 μB, so the supercell has left the crystal's magnetic state. That bears only on a much dearer site's figure.", "No site between the atoms was calculated. Each cell was relaxed again after the Nb had been pushed 0.3 Å off its place, so that no symmetry could hold it. That lowered the cell's energy by 0.68 eV for the lone Nb on C, and the results above are for that form. A lower form may still have been missed. Zero-point motion and the entropy of vibrations are left out.", "The remaining notes are on the crystal's structure and ground state.", "In its magnetic order, a distortion strains the crystal by up to 0.7% and shifts atoms by up to 0.01 Å, which is averaged out in the structure that is given."]}, "run_times": {"this_property": ["Choice of a supercell: 2 s on 16 vCPUs (Intel Xeon).", "r²SCAN single point (28 atoms, 300 k-points, spin-polarised): 3.0 min on 16 vCPUs (AMD EPYC).", "r²SCAN single point, 24 runs (spin-polarised): from 65 s (56 atoms, 3×3×3 k-mesh) to 18 min (56 atoms, 150 k-points) on 16 vCPUs (AMD EPYC), summing to 2.1 h.", "r²SCAN relaxation in a fixed cell, 16 runs (56 atoms, 3×3×3 k-mesh, spin-polarised): from 1.7 min (4 steps) to 7.5 min (8 steps) on 16 vCPUs (AMD EPYC), summing to 64 min.", "Together these used 51 vCPU-hours.", "Its runs, timed or not, include those on the perfect crystal, but not any shared ones behind its elements' energies and its competing phases."]}}